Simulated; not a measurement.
{"series": "XPS shifts: oxygen vacancies in amorphous InGaZnO₄ of low density (4.75 g/cm³)", "what_changes": "the site", "about": "These values are gathered from the members' own records, and the series may have further members that aren't given here. A pair of members is compared in the methods that have both. The methods disagree on it if two put it in opposite orders, each by more than any stated margin, and it's otherwise too close to tell if one is within that margin. Signs are counted likewise. A percentage is null where the mean size is within the margin. Agreement between methods doesn't show that they're right.", "quantities": [{"quantity": "the change from the perfect film in the mean initial-state shift of the O within 4 Å of the defect at charge 0, in eV", "methods_and_checks": ["Plane-wave PAW DFT in VASP 6.6.1, with the potentials In_d, Ga_d_GW, Zn, O and H, at 450 eV, in a periodic amorphous cell of about 72 metal atoms, made self-consistent at the one k-point (¼, ¼, ¼). Each run begins with a rough one in PBEsol, which in a charged cell gives a BRMIX warning, as it starts from neutral atoms. Every run is a single point at a structure that r²SCAN relaxed in our DFT code, in a cell that a learned potential had quenched. A defect's structure is a minimum from a search about one site. It needn't be the lowest there, nor its charge the stable one. The cell has one defect for about 100 O, and a uniform background cancels any charge. Its O are matched to the perfect film's by the least movement, which also names any vacant site, and a distance from the defect is from the nearest of that site and its H. r²SCAN and LAK are meta-GGAs, and HSE06 is a screened hybrid. A shift is a core electron's binding energy, as XPS sees it, less its element's mean in the perfect cell. An initial-state shift has no hole, and is that of the depth of r²SCAN's 1s level, for the metals too. A shift with the hole comes from the cost in total energy of taking an electron from one atom's O 1s, In 3d, Ga 2p or Zn 2p shell and out of the cell, while the valence electrons relax, without spin, and the atoms and the other core electrons are held. That cost less the 1s level's depth is set against its mean over eight O, or two atoms of that metal, drawn at random from the perfect cell, and the difference is added to the initial-state shift. A defect's cell is aligned with the perfect one on the levels of the half of the atoms that lie furthest from the defect. The atoms described are any hydroxyl's O, the nearest metal to any H on metal and, where electrons are trapped, the nearby metal or pair of metals whose spheres gain most s electrons in r²SCAN. Beside an H, those must also match the metals that hold the electrons in our DFT code. If that leaves no O or no metal, the most changed one is added, which is that within 4 Å whose 1s level the defect moves most, up or down. In, Ga and Zn count as bonded to O within 2.65, 2.35 and 2.5 Å, and to H within 2.45, 2.2 and 2.25, and H to O within 1.3. An initial-state shift can have the wrong sign beside a defect: in our first 450 or so defects, r²SCAN's hole added 0.4 to 1.0 eV at a hydroxyl, and took 0.3 to 1.0 eV from a metal with trapped electrons, 0.2 ± 0.1 from a hydride's metal and 0.1 ± 0.2 from an O beside a vacancy. Beside a charged defect that was alone, with no free carriers, the shifts would be roughly 0.2 eV higher for each positive charge and lower for each negative one, which can be 100% of them, and that isn't added. The few drawn atoms leave the zero of the shifts with a hole unsure by about 0.04 eV, or 8% of a shift of 0.5 eV. In five defects' cells, a cutoff of 600 eV or four k-points moved r²SCAN's shifts by at most 0.01 eV, or 2% of their mean size. Between gases, such shifts were within about 5% of those of PySCF with all electrons, though each metal had only two or three gases. No larger cell was tried, and no second code has repeated a film. Against hydroxyls' measured O 1s shifts in eight crystalline hydroxides and oxyhydroxides, r²SCAN's were 14% (0.16 eV) off on average, mostly too small, which passes our bar of 25%. LAK's and HSE06's were 12% off. In amorphous InGaZnO₄, ZnGa₂O₄ and ZnAl₂O₄, seven separations of O 1s from a metal's line, less the same in that metal's own oxide, were 92% (0.23 eV) off in r²SCAN, which misses that bar, though the sources themselves scatter by 0.1 to 0.3 eV. The shifts of metal–metal bonds in GaSe and InSe had the right sign and were 33% too small, but are too few for a test. No shift at a vacancy or a hydride was checked."], "members": [{"member": "cell 1, site 100", "r²SCAN": -0.14}, {"member": "cell 1, site 143", "r²SCAN": -0.11}, {"member": "cell 1, site 149", "note": "Its form leaves a lasting rearrangement of the film.", "r²SCAN": 0.11}, {"member": "cell 1, site 164", "note": "Its form leaves a lasting rearrangement of the film."}, {"member": "cell 2, site 107", "note": "Its form leaves a lasting rearrangement of the film.", "r²SCAN": 0.03}, {"member": "cell 2, site 110", "note": "Its form relaxes to another structure in HSE06.", "r²SCAN": 0.07}, {"member": "cell 2, site 127", "r²SCAN": -0.1}, {"member": "cell 2, site 135", "r²SCAN": -0.11}, {"member": "cell 3, site 119", "note": "Its form leaves a lasting rearrangement of the film.", "r²SCAN": 0.05}, {"member": "cell 3, site 133", "r²SCAN": 0.07}, {"member": "cell 3, site 135", "r²SCAN": 0.02}, {"member": "cell 3, site 92", "r²SCAN": 0.13}, {"member": "cell 4, site 149", "r²SCAN": 0.05}, {"member": "cell 4, site 78", "r²SCAN": 0.06}, {"member": "cell 4, site 97", "r²SCAN": 0.02}, {"member": "cell 5, site 103", "r²SCAN": -0.08}, {"member": "cell 5, site 116", "r²SCAN": 0.05}, {"member": "cell 5, site 150", "r²SCAN": 0.09}, {"member": "cell 5, site 161", "r²SCAN": 0.06}, {"member": "cell 6, site 102", "r²SCAN": 0.08}, {"member": "cell 6, site 152", "r²SCAN": 0.0}, {"member": "cell 6, site 164", "r²SCAN": 0.06}, {"member": "cell 6, site 84", "r²SCAN": -0.09}, {"member": "cell 7, site 124", "r²SCAN": -0.03}, {"member": "cell 7, site 130", "note": "Its form lies over another that a wider search found at its site.", "r²SCAN": -0.16}, {"member": "cell 7, site 130, from a later search", "note": "Its form leaves a lasting rearrangement of the film.", "r²SCAN": 0.03}, {"member": "cell 7, site 148", "r²SCAN": -0.02}, {"member": "cell 7, site 149", "r²SCAN": 0.0}, {"member": "cell 8, site 114", "note": "Its form leaves a lasting rearrangement of the film.", "r²SCAN": -0.38}, {"member": "cell 8, site 141", "note": "Its form leaves a lasting rearrangement of the film.", "r²SCAN": -0.3}, {"member": "cell 8, site 152", "r²SCAN": 0.03}, {"member": "cell 8, site 99", "r²SCAN": -0.02}]}, {"quantity": "the change from the perfect film in the number of the cell's O with an initial-state shift of over +0.8 eV at charge 0", "methods_and_checks": ["Plane-wave PAW DFT in VASP 6.6.1, with the potentials In_d, Ga_d_GW, Zn, O and H, at 450 eV, in a periodic amorphous cell of about 72 metal atoms, made self-consistent at the one k-point (¼, ¼, ¼). Each run begins with a rough one in PBEsol, which in a charged cell gives a BRMIX warning, as it starts from neutral atoms. Every run is a single point at a structure that r²SCAN relaxed in our DFT code, in a cell that a learned potential had quenched. A defect's structure is a minimum from a search about one site. It needn't be the lowest there, nor its charge the stable one. The cell has one defect for about 100 O, and a uniform background cancels any charge. Its O are matched to the perfect film's by the least movement, which also names any vacant site, and a distance from the defect is from the nearest of that site and its H. r²SCAN and LAK are meta-GGAs, and HSE06 is a screened hybrid. A shift is a core electron's binding energy, as XPS sees it, less its element's mean in the perfect cell. An initial-state shift has no hole, and is that of the depth of r²SCAN's 1s level, for the metals too. A shift with the hole comes from the cost in total energy of taking an electron from one atom's O 1s, In 3d, Ga 2p or Zn 2p shell and out of the cell, while the valence electrons relax, without spin, and the atoms and the other core electrons are held. That cost less the 1s level's depth is set against its mean over eight O, or two atoms of that metal, drawn at random from the perfect cell, and the difference is added to the initial-state shift. A defect's cell is aligned with the perfect one on the levels of the half of the atoms that lie furthest from the defect. The atoms described are any hydroxyl's O, the nearest metal to any H on metal and, where electrons are trapped, the nearby metal or pair of metals whose spheres gain most s electrons in r²SCAN. Beside an H, those must also match the metals that hold the electrons in our DFT code. If that leaves no O or no metal, the most changed one is added, which is that within 4 Å whose 1s level the defect moves most, up or down. In, Ga and Zn count as bonded to O within 2.65, 2.35 and 2.5 Å, and to H within 2.45, 2.2 and 2.25, and H to O within 1.3. An initial-state shift can have the wrong sign beside a defect: in our first 450 or so defects, r²SCAN's hole added 0.4 to 1.0 eV at a hydroxyl, and took 0.3 to 1.0 eV from a metal with trapped electrons, 0.2 ± 0.1 from a hydride's metal and 0.1 ± 0.2 from an O beside a vacancy. Beside a charged defect that was alone, with no free carriers, the shifts would be roughly 0.2 eV higher for each positive charge and lower for each negative one, which can be 100% of them, and that isn't added. The few drawn atoms leave the zero of the shifts with a hole unsure by about 0.04 eV, or 8% of a shift of 0.5 eV. In five defects' cells, a cutoff of 600 eV or four k-points moved r²SCAN's shifts by at most 0.01 eV, or 2% of their mean size. Between gases, such shifts were within about 5% of those of PySCF with all electrons, though each metal had only two or three gases. No larger cell was tried, and no second code has repeated a film. Against hydroxyls' measured O 1s shifts in eight crystalline hydroxides and oxyhydroxides, r²SCAN's were 14% (0.16 eV) off on average, mostly too small, which passes our bar of 25%. LAK's and HSE06's were 12% off. In amorphous InGaZnO₄, ZnGa₂O₄ and ZnAl₂O₄, seven separations of O 1s from a metal's line, less the same in that metal's own oxide, were 92% (0.23 eV) off in r²SCAN, which misses that bar, though the sources themselves scatter by 0.1 to 0.3 eV. The shifts of metal–metal bonds in GaSe and InSe had the right sign and were 33% too small, but are too few for a test. No shift at a vacancy or a hydride was checked."], "members": [{"member": "cell 1, site 100", "r²SCAN": 3.0}, {"member": "cell 1, site 143", "r²SCAN": 1.0}, {"member": "cell 1, site 149", "note": "Its form leaves a lasting rearrangement of the film.", "r²SCAN": 1.0}, {"member": "cell 1, site 164", "note": "Its form leaves a lasting rearrangement of the film.", "r²SCAN": 1.0}, {"member": "cell 2, site 107", "note": "Its form leaves a lasting rearrangement of the film.", "r²SCAN": -1.0}, {"member": "cell 2, site 110", "note": "Its form relaxes to another structure in HSE06.", "r²SCAN": 1.0}, {"member": "cell 2, site 127", "r²SCAN": 0.0}, {"member": "cell 2, site 135", "r²SCAN": -2.0}, {"member": "cell 3, site 119", "note": "Its form leaves a lasting rearrangement of the film.", "r²SCAN": 0.0}, {"member": "cell 3, site 133", "r²SCAN": 0.0}, {"member": "cell 3, site 135", "r²SCAN": 0.0}, {"member": "cell 3, site 92", "r²SCAN": 0.0}, {"member": "cell 4, site 149", "r²SCAN": -1.0}, {"member": "cell 4, site 78", "r²SCAN": 0.0}, {"member": "cell 4, site 97", "r²SCAN": 0.0}, {"member": "cell 5, site 103", "r²SCAN": -1.0}, {"member": "cell 5, site 116", "r²SCAN": 0.0}, {"member": "cell 5, site 150", "r²SCAN": 1.0}, {"member": "cell 5, site 161", "r²SCAN": 0.0}, {"member": "cell 6, site 102", "r²SCAN": -1.0}, {"member": "cell 6, site 152", "r²SCAN": 0.0}, {"member": "cell 6, site 164", "r²SCAN": -1.0}, {"member": "cell 6, site 84", "r²SCAN": 0.0}, {"member": "cell 7, site 124", "r²SCAN": 1.0}, {"member": "cell 7, site 130", "note": "Its form lies over another that a wider search found at its site.", "r²SCAN": 1.0}, {"member": "cell 7, site 130, from a later search", "note": "Its form leaves a lasting rearrangement of the film.", "r²SCAN": 0.0}, {"member": "cell 7, site 148", "r²SCAN": 0.0}, {"member": "cell 7, site 149", "r²SCAN": 0.0}, {"member": "cell 8, site 114", "note": "Its form leaves a lasting rearrangement of the film.", "r²SCAN": 2.0}, {"member": "cell 8, site 141", "note": "Its form leaves a lasting rearrangement of the film.", "r²SCAN": 1.0}, {"member": "cell 8, site 152", "r²SCAN": 0.0}, {"member": "cell 8, site 99", "r²SCAN": 1.0}]}, {"quantity": "the change from the perfect film in the mean initial-state shift of the O within 4 Å of the defect at charge +2, in eV", "methods_and_checks": ["Plane-wave PAW DFT in VASP 6.6.1, with the potentials In_d, Ga_d_GW, Zn, O and H, at 450 eV, in a periodic amorphous cell of about 72 metal atoms, made self-consistent at the one k-point (¼, ¼, ¼). Each run begins with a rough one in PBEsol, which in a charged cell gives a BRMIX warning, as it starts from neutral atoms. Every run is a single point at a structure that r²SCAN relaxed in our DFT code, in a cell that a learned potential had quenched. A defect's structure is a minimum from a search about one site. It needn't be the lowest there, nor its charge the stable one. The cell has one defect for about 100 O, and a uniform background cancels any charge. Its O are matched to the perfect film's by the least movement, which also names any vacant site, and a distance from the defect is from the nearest of that site and its H. r²SCAN and LAK are meta-GGAs, and HSE06 is a screened hybrid. A shift is a core electron's binding energy, as XPS sees it, less its element's mean in the perfect cell. An initial-state shift has no hole, and is that of the depth of r²SCAN's 1s level, for the metals too. A shift with the hole comes from the cost in total energy of taking an electron from one atom's O 1s, In 3d, Ga 2p or Zn 2p shell and out of the cell, while the valence electrons relax, without spin, and the atoms and the other core electrons are held. That cost less the 1s level's depth is set against its mean over eight O, or two atoms of that metal, drawn at random from the perfect cell, and the difference is added to the initial-state shift. A defect's cell is aligned with the perfect one on the levels of the half of the atoms that lie furthest from the defect. The atoms described are any hydroxyl's O, the nearest metal to any H on metal and, where electrons are trapped, the nearby metal or pair of metals whose spheres gain most s electrons in r²SCAN. Beside an H, those must also match the metals that hold the electrons in our DFT code. If that leaves no O or no metal, the most changed one is added, which is that within 4 Å whose 1s level the defect moves most, up or down. In, Ga and Zn count as bonded to O within 2.65, 2.35 and 2.5 Å, and to H within 2.45, 2.2 and 2.25, and H to O within 1.3. An initial-state shift can have the wrong sign beside a defect: in our first 450 or so defects, r²SCAN's hole added 0.4 to 1.0 eV at a hydroxyl, and took 0.3 to 1.0 eV from a metal with trapped electrons, 0.2 ± 0.1 from a hydride's metal and 0.1 ± 0.2 from an O beside a vacancy. Beside a charged defect that was alone, with no free carriers, the shifts would be roughly 0.2 eV higher for each positive charge and lower for each negative one, which can be 100% of them, and that isn't added. The few drawn atoms leave the zero of the shifts with a hole unsure by about 0.04 eV, or 8% of a shift of 0.5 eV. In five defects' cells, a cutoff of 600 eV or four k-points moved r²SCAN's shifts by at most 0.01 eV, or 2% of their mean size. Between gases, such shifts were within about 5% of those of PySCF with all electrons, though each metal had only two or three gases. No larger cell was tried, and no second code has repeated a film. Against hydroxyls' measured O 1s shifts in eight crystalline hydroxides and oxyhydroxides, r²SCAN's were 14% (0.16 eV) off on average, mostly too small, which passes our bar of 25%. LAK's and HSE06's were 12% off. In amorphous InGaZnO₄, ZnGa₂O₄ and ZnAl₂O₄, seven separations of O 1s from a metal's line, less the same in that metal's own oxide, were 92% (0.23 eV) off in r²SCAN, which misses that bar, though the sources themselves scatter by 0.1 to 0.3 eV. The shifts of metal–metal bonds in GaSe and InSe had the right sign and were 33% too small, but are too few for a test. No shift at a vacancy or a hydride was checked."], "members": [{"member": "cell 1, site 100", "note": "Its form lies over another that a wider search found at its site."}, {"member": "cell 1, site 100, from a later search", "note": "Its form leaves a lasting rearrangement of the film.", "r²SCAN": -0.1}, {"member": "cell 1, site 143", "note": "Its form lies over another that a wider search found at its site.", "r²SCAN": 0.33}, {"member": "cell 1, site 149", "note": "Its form leaves a lasting rearrangement of the film.", "r²SCAN": 0.32}, {"member": "cell 1, site 164", "note": "Its form leaves a lasting rearrangement of the film.", "r²SCAN": 0.28}, {"member": "cell 2, site 107", "r²SCAN": 0.68}, {"member": "cell 2, site 110", "r²SCAN": 0.22}, {"member": "cell 2, site 127", "r²SCAN": 0.32}, {"member": "cell 2, site 135", "r²SCAN": 0.38}, {"member": "cell 3, site 119", "r²SCAN": 0.11}, {"member": "cell 3, site 133", "note": "Its form lies over another that a wider search found at its site.", "r²SCAN": 0.5}, {"member": "cell 3, site 135", "note": "Its form leaves a lasting rearrangement of the film.", "r²SCAN": 0.3}, {"member": "cell 3, site 92", "note": "Its form lies over another that a wider search found at its site.", "r²SCAN": 0.43}, {"member": "cell 3, site 92, from a later search", "note": "Its form leaves a lasting rearrangement of the film.", "r²SCAN": 0.18}, {"member": "cell 4, site 149", "note": "Its form lies over another that a wider search found at its site.", "r²SCAN": 0.28}, {"member": "cell 4, site 149, from a later search", "r²SCAN": 0.08}, {"member": "cell 4, site 78", "r²SCAN": 0.52}, {"member": "cell 4, site 97", "note": "Its form leaves a lasting rearrangement of the film.", "r²SCAN": 0.27}, {"member": "cell 5, site 103", "note": "Its form leaves a lasting rearrangement of the film. Its form relaxes to another structure in HSE06.", "r²SCAN": 0.23}, {"member": "cell 5, site 116", "note": "Its form leaves a lasting rearrangement of the film. Its form relaxes to another structure in HSE06.", "r²SCAN": 0.01}, {"member": "cell 5, site 150", "r²SCAN": 0.1}, {"member": "cell 5, site 161", "r²SCAN": 0.23}, {"member": "cell 6, site 102", "note": "Its form lies over another that a wider search found at its site.", "r²SCAN": 0.33}, {"member": "cell 6, site 152", "note": "Its form leaves a lasting rearrangement of the film.", "r²SCAN": 0.44}, {"member": "cell 6, site 164", "note": "Its form leaves a lasting rearrangement of the film. Its form lies over another that a wider search found at its site.", "r²SCAN": 0.32}, {"member": "cell 6, site 84", "note": "Its form lies over another that a wider search found at its site."}, {"member": "cell 7, site 124", "note": "Its form lies over another that a wider search found at its site.", "r²SCAN": -0.02}, {"member": "cell 7, site 124, from a later search", "note": "Its form leaves a lasting rearrangement of the film.", "r²SCAN": 0.24}, {"member": "cell 7, site 130", "note": "Its form leaves a lasting rearrangement of the film.", "r²SCAN": 0.36}, {"member": "cell 7, site 148", "note": "Its form leaves a lasting rearrangement of the film. Its form lies over another that a wider search found at its site.", "r²SCAN": 0.05}, {"member": "cell 7, site 148, from a later search", "note": "Its form leaves a lasting rearrangement of the film.", "r²SCAN": 0.26}, {"member": "cell 7, site 149"}, {"member": "cell 8, site 114", "note": "Its form leaves a lasting rearrangement of the film.", "r²SCAN": -0.05}, {"member": "cell 8, site 141", "r²SCAN": 0.21}, {"member": "cell 8, site 152", "note": "Its form leaves a lasting rearrangement of the film. Its form relaxes to another structure in HSE06.", "r²SCAN": 0.19}, {"member": "cell 8, site 99", "note": "Its form leaves a lasting rearrangement of the film.", "r²SCAN": 0.35}]}, {"quantity": "the change from the perfect film in the number of the cell's O with an initial-state shift of over +0.8 eV at charge +2", "methods_and_checks": ["Plane-wave PAW DFT in VASP 6.6.1, with the potentials In_d, Ga_d_GW, Zn, O and H, at 450 eV, in a periodic amorphous cell of about 72 metal atoms, made self-consistent at the one k-point (¼, ¼, ¼). Each run begins with a rough one in PBEsol, which in a charged cell gives a BRMIX warning, as it starts from neutral atoms. Every run is a single point at a structure that r²SCAN relaxed in our DFT code, in a cell that a learned potential had quenched. A defect's structure is a minimum from a search about one site. It needn't be the lowest there, nor its charge the stable one. The cell has one defect for about 100 O, and a uniform background cancels any charge. Its O are matched to the perfect film's by the least movement, which also names any vacant site, and a distance from the defect is from the nearest of that site and its H. r²SCAN and LAK are meta-GGAs, and HSE06 is a screened hybrid. A shift is a core electron's binding energy, as XPS sees it, less its element's mean in the perfect cell. An initial-state shift has no hole, and is that of the depth of r²SCAN's 1s level, for the metals too. A shift with the hole comes from the cost in total energy of taking an electron from one atom's O 1s, In 3d, Ga 2p or Zn 2p shell and out of the cell, while the valence electrons relax, without spin, and the atoms and the other core electrons are held. That cost less the 1s level's depth is set against its mean over eight O, or two atoms of that metal, drawn at random from the perfect cell, and the difference is added to the initial-state shift. A defect's cell is aligned with the perfect one on the levels of the half of the atoms that lie furthest from the defect. The atoms described are any hydroxyl's O, the nearest metal to any H on metal and, where electrons are trapped, the nearby metal or pair of metals whose spheres gain most s electrons in r²SCAN. Beside an H, those must also match the metals that hold the electrons in our DFT code. If that leaves no O or no metal, the most changed one is added, which is that within 4 Å whose 1s level the defect moves most, up or down. In, Ga and Zn count as bonded to O within 2.65, 2.35 and 2.5 Å, and to H within 2.45, 2.2 and 2.25, and H to O within 1.3. An initial-state shift can have the wrong sign beside a defect: in our first 450 or so defects, r²SCAN's hole added 0.4 to 1.0 eV at a hydroxyl, and took 0.3 to 1.0 eV from a metal with trapped electrons, 0.2 ± 0.1 from a hydride's metal and 0.1 ± 0.2 from an O beside a vacancy. Beside a charged defect that was alone, with no free carriers, the shifts would be roughly 0.2 eV higher for each positive charge and lower for each negative one, which can be 100% of them, and that isn't added. The few drawn atoms leave the zero of the shifts with a hole unsure by about 0.04 eV, or 8% of a shift of 0.5 eV. In five defects' cells, a cutoff of 600 eV or four k-points moved r²SCAN's shifts by at most 0.01 eV, or 2% of their mean size. Between gases, such shifts were within about 5% of those of PySCF with all electrons, though each metal had only two or three gases. No larger cell was tried, and no second code has repeated a film. Against hydroxyls' measured O 1s shifts in eight crystalline hydroxides and oxyhydroxides, r²SCAN's were 14% (0.16 eV) off on average, mostly too small, which passes our bar of 25%. LAK's and HSE06's were 12% off. In amorphous InGaZnO₄, ZnGa₂O₄ and ZnAl₂O₄, seven separations of O 1s from a metal's line, less the same in that metal's own oxide, were 92% (0.23 eV) off in r²SCAN, which misses that bar, though the sources themselves scatter by 0.1 to 0.3 eV. The shifts of metal–metal bonds in GaSe and InSe had the right sign and were 33% too small, but are too few for a test. No shift at a vacancy or a hydride was checked."], "members": [{"member": "cell 1, site 100", "note": "Its form lies over another that a wider search found at its site.", "r²SCAN": 2.0}, {"member": "cell 1, site 100, from a later search", "note": "Its form leaves a lasting rearrangement of the film.", "r²SCAN": 3.0}, {"member": "cell 1, site 143", "note": "Its form lies over another that a wider search found at its site.", "r²SCAN": 3.0}, {"member": "cell 1, site 149", "note": "Its form leaves a lasting rearrangement of the film.", "r²SCAN": 1.0}, {"member": "cell 1, site 164", "note": "Its form leaves a lasting rearrangement of the film.", "r²SCAN": 3.0}, {"member": "cell 2, site 107", "r²SCAN": 3.0}, {"member": "cell 2, site 110", "r²SCAN": 4.0}, {"member": "cell 2, site 127", "r²SCAN": 1.0}, {"member": "cell 2, site 135", "r²SCAN": 2.0}, {"member": "cell 3, site 119", "r²SCAN": 1.0}, {"member": "cell 3, site 133", "note": "Its form lies over another that a wider search found at its site.", "r²SCAN": 2.0}, {"member": "cell 3, site 135", "note": "Its form leaves a lasting rearrangement of the film.", "r²SCAN": 4.0}, {"member": "cell 3, site 92", "note": "Its form lies over another that a wider search found at its site.", "r²SCAN": 2.0}, {"member": "cell 3, site 92, from a later search", "note": "Its form leaves a lasting rearrangement of the film.", "r²SCAN": 0.0}, {"member": "cell 4, site 149", "note": "Its form lies over another that a wider search found at its site.", "r²SCAN": 4.0}, {"member": "cell 4, site 149, from a later search", "r²SCAN": -1.0}, {"member": "cell 4, site 78", "r²SCAN": 2.0}, {"member": "cell 4, site 97", "note": "Its form leaves a lasting rearrangement of the film.", "r²SCAN": 3.0}, {"member": "cell 5, site 103", "note": "Its form leaves a lasting rearrangement of the film. Its form relaxes to another structure in HSE06.", "r²SCAN": 0.0}, {"member": "cell 5, site 116", "note": "Its form leaves a lasting rearrangement of the film. Its form relaxes to another structure in HSE06.", "r²SCAN": 0.0}, {"member": "cell 5, site 150", "r²SCAN": 0.0}, {"member": "cell 5, site 161", "r²SCAN": 3.0}, {"member": "cell 6, site 102", "note": "Its form lies over another that a wider search found at its site.", "r²SCAN": 2.0}, {"member": "cell 6, site 152", "note": "Its form leaves a lasting rearrangement of the film.", "r²SCAN": -1.0}, {"member": "cell 6, site 164", "note": "Its form leaves a lasting rearrangement of the film. Its form lies over another that a wider search found at its site.", "r²SCAN": 4.0}, {"member": "cell 6, site 84", "note": "Its form lies over another that a wider search found at its site.", "r²SCAN": 3.0}, {"member": "cell 7, site 124", "note": "Its form lies over another that a wider search found at its site.", "r²SCAN": 0.0}, {"member": "cell 7, site 124, from a later search", "note": "Its form leaves a lasting rearrangement of the film.", "r²SCAN": 2.0}, {"member": "cell 7, site 130", "note": "Its form leaves a lasting rearrangement of the film.", "r²SCAN": 1.0}, {"member": "cell 7, site 148", "note": "Its form leaves a lasting rearrangement of the film. Its form lies over another that a wider search found at its site.", "r²SCAN": 0.0}, {"member": "cell 7, site 148, from a later search", "note": "Its form leaves a lasting rearrangement of the film.", "r²SCAN": 4.0}, {"member": "cell 7, site 149", "r²SCAN": 2.0}, {"member": "cell 8, site 114", "note": "Its form leaves a lasting rearrangement of the film.", "r²SCAN": 1.0}, {"member": "cell 8, site 141", "r²SCAN": 1.0}, {"member": "cell 8, site 152", "note": "Its form leaves a lasting rearrangement of the film. Its form relaxes to another structure in HSE06.", "r²SCAN": 1.0}, {"member": "cell 8, site 99", "note": "Its form leaves a lasting rearrangement of the film.", "r²SCAN": 3.0}]}, {"quantity": "the In 3d shift of a metal with a share of the trapped electrons at charge 0, with the hole, in eV", "methods_and_checks": ["Plane-wave PAW DFT in VASP 6.6.1, with the potentials In_d, Ga_d_GW, Zn, O and H, at 450 eV, in a periodic amorphous cell of about 72 metal atoms, made self-consistent at the one k-point (¼, ¼, ¼). Each run begins with a rough one in PBEsol, which in a charged cell gives a BRMIX warning, as it starts from neutral atoms. Every run is a single point at a structure that r²SCAN relaxed in our DFT code, in a cell that a learned potential had quenched. A defect's structure is a minimum from a search about one site. It needn't be the lowest there, nor its charge the stable one. The cell has one defect for about 100 O, and a uniform background cancels any charge. Its O are matched to the perfect film's by the least movement, which also names any vacant site, and a distance from the defect is from the nearest of that site and its H. r²SCAN and LAK are meta-GGAs, and HSE06 is a screened hybrid. A shift is a core electron's binding energy, as XPS sees it, less its element's mean in the perfect cell. An initial-state shift has no hole, and is that of the depth of r²SCAN's 1s level, for the metals too. A shift with the hole comes from the cost in total energy of taking an electron from one atom's O 1s, In 3d, Ga 2p or Zn 2p shell and out of the cell, while the valence electrons relax, without spin, and the atoms and the other core electrons are held. That cost less the 1s level's depth is set against its mean over eight O, or two atoms of that metal, drawn at random from the perfect cell, and the difference is added to the initial-state shift. A defect's cell is aligned with the perfect one on the levels of the half of the atoms that lie furthest from the defect. The atoms described are any hydroxyl's O, the nearest metal to any H on metal and, where electrons are trapped, the nearby metal or pair of metals whose spheres gain most s electrons in r²SCAN. Beside an H, those must also match the metals that hold the electrons in our DFT code. If that leaves no O or no metal, the most changed one is added, which is that within 4 Å whose 1s level the defect moves most, up or down. In, Ga and Zn count as bonded to O within 2.65, 2.35 and 2.5 Å, and to H within 2.45, 2.2 and 2.25, and H to O within 1.3. An initial-state shift can have the wrong sign beside a defect: in our first 450 or so defects, r²SCAN's hole added 0.4 to 1.0 eV at a hydroxyl, and took 0.3 to 1.0 eV from a metal with trapped electrons, 0.2 ± 0.1 from a hydride's metal and 0.1 ± 0.2 from an O beside a vacancy. Beside a charged defect that was alone, with no free carriers, the shifts would be roughly 0.2 eV higher for each positive charge and lower for each negative one, which can be 100% of them, and that isn't added. The few drawn atoms leave the zero of the shifts with a hole unsure by about 0.04 eV, or 8% of a shift of 0.5 eV. In five defects' cells, a cutoff of 600 eV or four k-points moved r²SCAN's shifts by at most 0.01 eV, or 2% of their mean size. Between gases, such shifts were within about 5% of those of PySCF with all electrons, though each metal had only two or three gases. No larger cell was tried, and no second code has repeated a film. Against hydroxyls' measured O 1s shifts in eight crystalline hydroxides and oxyhydroxides, r²SCAN's were 14% (0.16 eV) off on average, mostly too small, which passes our bar of 25%. LAK's and HSE06's were 12% off. In amorphous InGaZnO₄, ZnGa₂O₄ and ZnAl₂O₄, seven separations of O 1s from a metal's line, less the same in that metal's own oxide, were 92% (0.23 eV) off in r²SCAN, which misses that bar, though the sources themselves scatter by 0.1 to 0.3 eV. The shifts of metal–metal bonds in GaSe and InSe had the right sign and were 33% too small, but are too few for a test. No shift at a vacancy or a hydride was checked."], "members": [{"member": "cell 1, site 100, In 8 (3 O)", "r²SCAN": -0.6, "LAK": -0.57, "HSE06": -0.65}, {"member": "cell 1, site 143, In 14 (3 O)", "r²SCAN": -0.6, "LAK": -0.58, "HSE06": -0.67}, {"member": "cell 1, site 143, In 22 (4 O)", "r²SCAN": -0.66, "LAK": -0.67, "HSE06": -0.73}, {"member": "cell 1, site 149, In 1 (3 O)", "note": "Its form leaves a lasting rearrangement of the film.", "r²SCAN": -0.14, "LAK": -0.1, "HSE06": -0.16}, {"note": "Its form leaves a lasting rearrangement of the film."}, {"member": "cell 2, site 107, In 7 (3 O)", "note": "Its form leaves a lasting rearrangement of the film.", "r²SCAN": -0.3, "LAK": -0.33, "HSE06": -0.33}, {"member": "cell 2, site 110, In 15 (4 O)", "note": "Its form relaxes to another structure in HSE06.", "r²SCAN": 0.12, "LAK": 0.14, "HSE06": 0.12}, {"member": "cell 2, site 127, In 16 (4 O)", "r²SCAN": -0.25, "LAK": -0.27, "HSE06": -0.28}, {"member": "cell 3, site 119, In 8 (4 O)", "note": "Its form leaves a lasting rearrangement of the film.", "LAK": -0.1, "HSE06": -0.24}, {"r²SCAN": -0.18, "LAK": -0.18, "HSE06": -0.18}, {"r²SCAN": -0.01, "LAK": -0.04, "HSE06": -0.02}, {"member": "cell 3, site 92, In 18 (4 O)", "r²SCAN": 0.32, "LAK": 0.38}, {"member": "cell 3, site 92, In 23 (4 O)", "r²SCAN": -0.08, "LAK": -0.11, "HSE06": -0.13}, {"member": "cell 4, site 78, In 6 (4 O)"}, {"member": "cell 4, site 97, In 13 (3 O)", "r²SCAN": 0.08, "LAK": 0.07, "HSE06": 0.07}, {"member": "cell 4, site 97, In 18 (3 O)", "r²SCAN": 0.16}, {"member": "cell 5, site 103, In 8 (3 O)", "r²SCAN": -0.58, "HSE06": -0.64}, {"member": "cell 5, site 116, In 16 (4 O)", "r²SCAN": -0.58, "LAK": -0.56, "HSE06": -0.64}, {"member": "cell 5, site 116, In 4 (4 O)", "r²SCAN": -0.45, "LAK": -0.5, "HSE06": -0.49}, {"member": "cell 5, site 150, In 23 (4 O)", "r²SCAN": -0.32, "LAK": -0.33, "HSE06": -0.37}, {"member": "cell 5, site 161, In 19 (4 O)", "r²SCAN": 0.14, "LAK": 0.18, "HSE06": 0.11}, {"member": "cell 6, site 152, In 19 (3 O)", "r²SCAN": 0.21, "LAK": 0.24, "HSE06": 0.19}, {"r²SCAN": -0.61, "LAK": -0.64, "HSE06": -0.68}, {"r²SCAN": -0.21, "LAK": -0.16, "HSE06": -0.27}, {"member": "cell 7, site 124, In 0 (5 O)", "r²SCAN": -0.34, "HSE06": -0.42}, {"member": "cell 7, site 124, In 12 (3 O)", "r²SCAN": 0.2, "LAK": 0.28, "HSE06": 0.18}, {"member": "cell 7, site 130, In 20 (4 O)", "note": "Its form lies over another that a wider search found at its site.", "r²SCAN": -0.6, "LAK": -0.58, "HSE06": -0.7}, {"member": "cell 7, site 130, from a later search, In 20 (3 O)", "note": "Its form leaves a lasting rearrangement of the film.", "r²SCAN": -0.05, "LAK": -0.02, "HSE06": -0.1}, {"member": "cell 7, site 148, In 17 (4 O)", "r²SCAN": -0.08, "LAK": 0.0, "HSE06": -0.14}, {"member": "cell 7, site 149, In 15 (3 O)", "r²SCAN": 0.16, "LAK": 0.23}, {"member": "cell 8, site 114, In 8 (3 O)", "note": "Its form leaves a lasting rearrangement of the film.", "r²SCAN": -0.49, "LAK": -0.47, "HSE06": -0.53}, {"member": "cell 8, site 141, In 0 (4 O)", "note": "Its form leaves a lasting rearrangement of the film.", "r²SCAN": -0.28, "LAK": -0.24, "HSE06": -0.32}, {"member": "cell 8, site 152, In 11 (3 O)", "LAK": -0.14, "HSE06": -0.18}, {"member": "cell 8, site 99, In 16 (3 O)", "LAK": -0.23, "HSE06": -0.36}]}, {"quantity": "the O 1s shift of the most changed O within 4 Å at charge +2, with the hole, in eV", "methods_and_checks": ["Plane-wave PAW DFT in VASP 6.6.1, with the potentials In_d, Ga_d_GW, Zn, O and H, at 450 eV, in a periodic amorphous cell of about 72 metal atoms, made self-consistent at the one k-point (¼, ¼, ¼). Each run begins with a rough one in PBEsol, which in a charged cell gives a BRMIX warning, as it starts from neutral atoms. Every run is a single point at a structure that r²SCAN relaxed in our DFT code, in a cell that a learned potential had quenched. A defect's structure is a minimum from a search about one site. It needn't be the lowest there, nor its charge the stable one. The cell has one defect for about 100 O, and a uniform background cancels any charge. Its O are matched to the perfect film's by the least movement, which also names any vacant site, and a distance from the defect is from the nearest of that site and its H. r²SCAN and LAK are meta-GGAs, and HSE06 is a screened hybrid. A shift is a core electron's binding energy, as XPS sees it, less its element's mean in the perfect cell. An initial-state shift has no hole, and is that of the depth of r²SCAN's 1s level, for the metals too. A shift with the hole comes from the cost in total energy of taking an electron from one atom's O 1s, In 3d, Ga 2p or Zn 2p shell and out of the cell, while the valence electrons relax, without spin, and the atoms and the other core electrons are held. That cost less the 1s level's depth is set against its mean over eight O, or two atoms of that metal, drawn at random from the perfect cell, and the difference is added to the initial-state shift. A defect's cell is aligned with the perfect one on the levels of the half of the atoms that lie furthest from the defect. The atoms described are any hydroxyl's O, the nearest metal to any H on metal and, where electrons are trapped, the nearby metal or pair of metals whose spheres gain most s electrons in r²SCAN. Beside an H, those must also match the metals that hold the electrons in our DFT code. If that leaves no O or no metal, the most changed one is added, which is that within 4 Å whose 1s level the defect moves most, up or down. In, Ga and Zn count as bonded to O within 2.65, 2.35 and 2.5 Å, and to H within 2.45, 2.2 and 2.25, and H to O within 1.3. An initial-state shift can have the wrong sign beside a defect: in our first 450 or so defects, r²SCAN's hole added 0.4 to 1.0 eV at a hydroxyl, and took 0.3 to 1.0 eV from a metal with trapped electrons, 0.2 ± 0.1 from a hydride's metal and 0.1 ± 0.2 from an O beside a vacancy. Beside a charged defect that was alone, with no free carriers, the shifts would be roughly 0.2 eV higher for each positive charge and lower for each negative one, which can be 100% of them, and that isn't added. The few drawn atoms leave the zero of the shifts with a hole unsure by about 0.04 eV, or 8% of a shift of 0.5 eV. In five defects' cells, a cutoff of 600 eV or four k-points moved r²SCAN's shifts by at most 0.01 eV, or 2% of their mean size. Between gases, such shifts were within about 5% of those of PySCF with all electrons, though each metal had only two or three gases. No larger cell was tried, and no second code has repeated a film. Against hydroxyls' measured O 1s shifts in eight crystalline hydroxides and oxyhydroxides, r²SCAN's were 14% (0.16 eV) off on average, mostly too small, which passes our bar of 25%. LAK's and HSE06's were 12% off. In amorphous InGaZnO₄, ZnGa₂O₄ and ZnAl₂O₄, seven separations of O 1s from a metal's line, less the same in that metal's own oxide, were 92% (0.23 eV) off in r²SCAN, which misses that bar, though the sources themselves scatter by 0.1 to 0.3 eV. The shifts of metal–metal bonds in GaSe and InSe had the right sign and were 33% too small, but are too few for a test. No shift at a vacancy or a hydride was checked."], "members": [{"note": "Its form lies over another that a wider search found at its site.", "r²SCAN": 0.83, "LAK": 0.83, "HSE06": 0.86}, {"member": "cell 1, site 100, from a later search, O 90 (InGa2)", "note": "Its form leaves a lasting rearrangement of the film.", "r²SCAN": 0.24, "LAK": 0.25, "HSE06": 0.24}, {"member": "cell 1, site 143, O 161 (In2Zn)", "note": "Its form lies over another that a wider search found at its site.", "r²SCAN": 0.44, "LAK": 0.44}, {"member": "cell 1, site 149, O 81 (In3Zn)", "note": "Its form leaves a lasting rearrangement of the film.", "r²SCAN": 0.02, "LAK": 0.03, "HSE06": 0.05}, {"note": "Its form leaves a lasting rearrangement of the film."}, {"member": "cell 2, site 107, O 105 (In2Ga)", "LAK": 0.46, "HSE06": 0.56}, {"member": "cell 2, site 110, O 86 (InGaZn)", "r²SCAN": 0.47, "LAK": 0.5, "HSE06": 0.5}, {"member": "cell 2, site 127, O 158 (InGa2)", "r²SCAN": 0.76, "LAK": 0.79, "HSE06": 0.82}, {"member": "cell 3, site 119, O 85 (In2Zn2)", "r²SCAN": 0.45, "LAK": 0.47, "HSE06": 0.5}, {"note": "Its form lies over another that a wider search found at its site."}, {"note": "Its form leaves a lasting rearrangement of the film.", "r²SCAN": 0.14}, {"member": "cell 3, site 92, O 96 (In4)", "note": "Its form lies over another that a wider search found at its site.", "r²SCAN": 0.56, "LAK": 0.56, "HSE06": 0.64}, {"member": "cell 3, site 92, from a later search, O 124 (In2Ga)", "note": "Its form leaves a lasting rearrangement of the film.", "r²SCAN": 0.37, "LAK": 0.4, "HSE06": 0.42}, {"member": "cell 4, site 149, O 142 (GaZn2)", "note": "Its form lies over another that a wider search found at its site.", "r²SCAN": 0.68, "LAK": 0.72, "HSE06": 0.7}, {"member": "cell 4, site 149, from a later search, O 132 (Zn4)", "r²SCAN": 0.11, "LAK": 0.09, "HSE06": 0.06}, {"member": "cell 4, site 78, O 77 (Ga2Zn)", "HSE06": 1.08}, {"member": "cell 4, site 97, O 89 (InGaZn)", "note": "Its form leaves a lasting rearrangement of the film.", "r²SCAN": 0.52}, {"member": "cell 5, site 103, O 80 (In3Zn)", "note": "Its form leaves a lasting rearrangement of the film. Its form relaxes to another structure in HSE06.", "r²SCAN": 0.27, "LAK": 0.27, "HSE06": 0.31}, {"member": "cell 5, site 116, O 111 (In3Zn)", "note": "Its form leaves a lasting rearrangement of the film. Its form relaxes to another structure in HSE06.", "r²SCAN": -0.04, "LAK": -0.06, "HSE06": -0.02}, {"member": "cell 5, site 150, O 86 (In2Ga)", "r²SCAN": 0.19, "LAK": 0.19, "HSE06": 0.22}, {"member": "cell 5, site 161, O 161 (InGa2)", "r²SCAN": 0.58, "LAK": 0.62, "HSE06": 0.65}, {"note": "Its form lies over another that a wider search found at its site.", "r²SCAN": 0.52, "LAK": 0.52, "HSE06": 0.57}, {"member": "cell 6, site 152, O 89 (InGa2)", "note": "Its form leaves a lasting rearrangement of the film.", "r²SCAN": 1.11, "LAK": 1.14, "HSE06": 1.21}, {"note": "Its form leaves a lasting rearrangement of the film. Its form lies over another that a wider search found at its site.", "r²SCAN": 0.25, "LAK": 0.27, "HSE06": 0.31}, {"member": "cell 6, site 84, O 94 (InGaZn)", "note": "Its form lies over another that a wider search found at its site.", "r²SCAN": 0.71, "LAK": 0.72}, {"member": "cell 7, site 124, O 115 (In2Ga)", "note": "Its form lies over another that a wider search found at its site.", "LAK": -0.26, "HSE06": -0.28}, {"member": "cell 7, site 124, from a later search, O 90 (InGa2)", "note": "Its form leaves a lasting rearrangement of the film.", "r²SCAN": 0.6, "LAK": 0.61, "HSE06": 0.64}, {"member": "cell 7, site 130, O 120 (Ga2Zn)", "note": "Its form leaves a lasting rearrangement of the film.", "r²SCAN": 0.52, "LAK": 0.52, "HSE06": 0.55}, {"note": "Its form leaves a lasting rearrangement of the film. Its form lies over another that a wider search found at its site.", "LAK": 0.52, "HSE06": 0.57}, {"member": "cell 7, site 148, from a later search, O 151 (InGaZn2)", "note": "Its form leaves a lasting rearrangement of the film.", "HSE06": 0.5}, {"member": "cell 7, site 149, O 98 (In2GaZn)", "r²SCAN": 0.09, "LAK": 0.07, "HSE06": 0.1}, {"member": "cell 8, site 114, O 96 (Ga3)", "note": "Its form leaves a lasting rearrangement of the film.", "r²SCAN": 0.21, "LAK": 0.24, "HSE06": 0.24}, {"member": "cell 8, site 141, O 107 (In2GaZn)", "r²SCAN": 0.67, "LAK": 0.7, "HSE06": 0.72}, {"member": "cell 8, site 152, O 136 (Ga2Zn)", "note": "Its form leaves a lasting rearrangement of the film. Its form relaxes to another structure in HSE06.", "r²SCAN": 0.7, "LAK": 0.7}, {"member": "cell 8, site 99, O 165 (In3Ga)", "note": "Its form leaves a lasting rearrangement of the film.", "HSE06": 1.23}]}, {"quantity": "the O 1s shift of the most changed O within 4 Å at charge 0, with the hole, in eV", "methods_and_checks": ["Plane-wave PAW DFT in VASP 6.6.1, with the potentials In_d, Ga_d_GW, Zn, O and H, at 450 eV, in a periodic amorphous cell of about 72 metal atoms, made self-consistent at the one k-point (¼, ¼, ¼). Each run begins with a rough one in PBEsol, which in a charged cell gives a BRMIX warning, as it starts from neutral atoms. Every run is a single point at a structure that r²SCAN relaxed in our DFT code, in a cell that a learned potential had quenched. A defect's structure is a minimum from a search about one site. It needn't be the lowest there, nor its charge the stable one. The cell has one defect for about 100 O, and a uniform background cancels any charge. Its O are matched to the perfect film's by the least movement, which also names any vacant site, and a distance from the defect is from the nearest of that site and its H. r²SCAN and LAK are meta-GGAs, and HSE06 is a screened hybrid. A shift is a core electron's binding energy, as XPS sees it, less its element's mean in the perfect cell. An initial-state shift has no hole, and is that of the depth of r²SCAN's 1s level, for the metals too. A shift with the hole comes from the cost in total energy of taking an electron from one atom's O 1s, In 3d, Ga 2p or Zn 2p shell and out of the cell, while the valence electrons relax, without spin, and the atoms and the other core electrons are held. That cost less the 1s level's depth is set against its mean over eight O, or two atoms of that metal, drawn at random from the perfect cell, and the difference is added to the initial-state shift. A defect's cell is aligned with the perfect one on the levels of the half of the atoms that lie furthest from the defect. The atoms described are any hydroxyl's O, the nearest metal to any H on metal and, where electrons are trapped, the nearby metal or pair of metals whose spheres gain most s electrons in r²SCAN. Beside an H, those must also match the metals that hold the electrons in our DFT code. If that leaves no O or no metal, the most changed one is added, which is that within 4 Å whose 1s level the defect moves most, up or down. In, Ga and Zn count as bonded to O within 2.65, 2.35 and 2.5 Å, and to H within 2.45, 2.2 and 2.25, and H to O within 1.3. An initial-state shift can have the wrong sign beside a defect: in our first 450 or so defects, r²SCAN's hole added 0.4 to 1.0 eV at a hydroxyl, and took 0.3 to 1.0 eV from a metal with trapped electrons, 0.2 ± 0.1 from a hydride's metal and 0.1 ± 0.2 from an O beside a vacancy. Beside a charged defect that was alone, with no free carriers, the shifts would be roughly 0.2 eV higher for each positive charge and lower for each negative one, which can be 100% of them, and that isn't added. The few drawn atoms leave the zero of the shifts with a hole unsure by about 0.04 eV, or 8% of a shift of 0.5 eV. In five defects' cells, a cutoff of 600 eV or four k-points moved r²SCAN's shifts by at most 0.01 eV, or 2% of their mean size. Between gases, such shifts were within about 5% of those of PySCF with all electrons, though each metal had only two or three gases. No larger cell was tried, and no second code has repeated a film. Against hydroxyls' measured O 1s shifts in eight crystalline hydroxides and oxyhydroxides, r²SCAN's were 14% (0.16 eV) off on average, mostly too small, which passes our bar of 25%. LAK's and HSE06's were 12% off. In amorphous InGaZnO₄, ZnGa₂O₄ and ZnAl₂O₄, seven separations of O 1s from a metal's line, less the same in that metal's own oxide, were 92% (0.23 eV) off in r²SCAN, which misses that bar, though the sources themselves scatter by 0.1 to 0.3 eV. The shifts of metal–metal bonds in GaSe and InSe had the right sign and were 33% too small, but are too few for a test. No shift at a vacancy or a hydride was checked."], "members": [{"member": "cell 1, site 100, O 79 (In2Ga)", "r²SCAN": 0.09, "LAK": 0.12, "HSE06": 0.1}, {"member": "cell 1, site 143, O 121 (InGaZn)", "HSE06": -0.58}, {"member": "cell 1, site 149, O 152 (In3Zn)", "note": "Its form leaves a lasting rearrangement of the film.", "r²SCAN": 0.13, "LAK": 0.13, "HSE06": 0.14}, {"note": "Its form leaves a lasting rearrangement of the film."}, {"member": "cell 2, site 107, O 84 (InGaZn)", "note": "Its form leaves a lasting rearrangement of the film.", "r²SCAN": -0.8, "LAK": -0.8}, {"member": "cell 2, site 110, O 161 (In3Ga)", "note": "Its form relaxes to another structure in HSE06.", "r²SCAN": 0.55, "LAK": 0.56, "HSE06": 0.59}, {"member": "cell 2, site 127, O 100 (GaZn2)", "r²SCAN": -0.05, "LAK": -0.07, "HSE06": -0.09}, {"r²SCAN": 0.66, "LAK": 0.64, "HSE06": 0.67}, {"member": "cell 3, site 119, O 85 (In2Zn2)", "note": "Its form leaves a lasting rearrangement of the film.", "r²SCAN": 0.1, "LAK": 0.09, "HSE06": 0.13}, {"r²SCAN": -0.11, "LAK": -0.13, "HSE06": -0.11}, {"r²SCAN": 0.04, "LAK": 0.02, "HSE06": 0.04}, {"member": "cell 3, site 92, O 130 (In2Zn)", "r²SCAN": -0.93, "LAK": -0.96}, {"member": "cell 4, site 149, O 96 (In2GaZn)", "r²SCAN": -0.2, "LAK": -0.2, "HSE06": -0.21}, {"member": "cell 4, site 78, O 77 (Ga2Zn)", "r²SCAN": 0.2}, {"member": "cell 4, site 97, O 89 (InGaZn)", "r²SCAN": 0.34, "LAK": 0.34, "HSE06": 0.34}, {"member": "cell 5, site 103, O 140 (In2Ga)", "r²SCAN": -0.41, "LAK": -0.41, "HSE06": -0.43}, {"member": "cell 5, site 116, O 127 (In3)", "r²SCAN": -0.78, "LAK": -0.83, "HSE06": -0.78}, {"r²SCAN": -0.03, "LAK": -0.06, "HSE06": -0.04}, {"member": "cell 5, site 161, O 139 (In2Zn)", "r²SCAN": -0.1, "LAK": -0.12, "HSE06": -0.08}, {"HSE06": 0.19}, {"member": "cell 6, site 152, O 152 (InZn2)", "r²SCAN": 0.44, "LAK": 0.44, "HSE06": 0.45}, {"r²SCAN": -0.62, "LAK": -0.65, "HSE06": -0.67}, {"member": "cell 6, site 84, O 158 (Ga2)", "r²SCAN": -0.93, "LAK": -0.95}, {"member": "cell 7, site 124, O 109 (In2Zn)", "r²SCAN": -1.01, "HSE06": -1.06}, {"member": "cell 7, site 130, O 87 (Ga3)", "note": "Its form lies over another that a wider search found at its site.", "r²SCAN": -0.14, "HSE06": -0.16}, {"member": "cell 7, site 130, from a later search, O 112 (In3)", "note": "Its form leaves a lasting rearrangement of the film.", "r²SCAN": -0.14, "LAK": -0.14, "HSE06": -0.13}, {"LAK": 0.28, "HSE06": 0.27}, {"member": "cell 7, site 149, O 142 (InGaZn)", "r²SCAN": -0.46, "LAK": -0.47, "HSE06": -0.45}, {"member": "cell 8, site 114, O 163 (In2Ga)", "note": "Its form leaves a lasting rearrangement of the film.", "r²SCAN": -0.36, "LAK": -0.34, "HSE06": -0.36}, {"member": "cell 8, site 141, O 140 (InGaZn)", "note": "Its form leaves a lasting rearrangement of the film.", "r²SCAN": -0.52, "HSE06": -0.56}, {"member": "cell 8, site 152, O 86 (InGaZn2)", "r²SCAN": 0.19, "LAK": 0.18, "HSE06": 0.21}, {"member": "cell 8, site 99, O 78 (Ga2)", "r²SCAN": -0.45, "LAK": -0.42, "HSE06": -0.45}]}, {"quantity": "the Zn 2p shift of a metal with a share of the trapped electrons at charge 0, with the hole, in eV", "methods_and_checks": ["Plane-wave PAW DFT in VASP 6.6.1, with the potentials In_d, Ga_d_GW, Zn, O and H, at 450 eV, in a periodic amorphous cell of about 72 metal atoms, made self-consistent at the one k-point (¼, ¼, ¼). Each run begins with a rough one in PBEsol, which in a charged cell gives a BRMIX warning, as it starts from neutral atoms. Every run is a single point at a structure that r²SCAN relaxed in our DFT code, in a cell that a learned potential had quenched. A defect's structure is a minimum from a search about one site. It needn't be the lowest there, nor its charge the stable one. The cell has one defect for about 100 O, and a uniform background cancels any charge. Its O are matched to the perfect film's by the least movement, which also names any vacant site, and a distance from the defect is from the nearest of that site and its H. r²SCAN and LAK are meta-GGAs, and HSE06 is a screened hybrid. A shift is a core electron's binding energy, as XPS sees it, less its element's mean in the perfect cell. An initial-state shift has no hole, and is that of the depth of r²SCAN's 1s level, for the metals too. A shift with the hole comes from the cost in total energy of taking an electron from one atom's O 1s, In 3d, Ga 2p or Zn 2p shell and out of the cell, while the valence electrons relax, without spin, and the atoms and the other core electrons are held. That cost less the 1s level's depth is set against its mean over eight O, or two atoms of that metal, drawn at random from the perfect cell, and the difference is added to the initial-state shift. A defect's cell is aligned with the perfect one on the levels of the half of the atoms that lie furthest from the defect. The atoms described are any hydroxyl's O, the nearest metal to any H on metal and, where electrons are trapped, the nearby metal or pair of metals whose spheres gain most s electrons in r²SCAN. Beside an H, those must also match the metals that hold the electrons in our DFT code. If that leaves no O or no metal, the most changed one is added, which is that within 4 Å whose 1s level the defect moves most, up or down. In, Ga and Zn count as bonded to O within 2.65, 2.35 and 2.5 Å, and to H within 2.45, 2.2 and 2.25, and H to O within 1.3. An initial-state shift can have the wrong sign beside a defect: in our first 450 or so defects, r²SCAN's hole added 0.4 to 1.0 eV at a hydroxyl, and took 0.3 to 1.0 eV from a metal with trapped electrons, 0.2 ± 0.1 from a hydride's metal and 0.1 ± 0.2 from an O beside a vacancy. Beside a charged defect that was alone, with no free carriers, the shifts would be roughly 0.2 eV higher for each positive charge and lower for each negative one, which can be 100% of them, and that isn't added. The few drawn atoms leave the zero of the shifts with a hole unsure by about 0.04 eV, or 8% of a shift of 0.5 eV. In five defects' cells, a cutoff of 600 eV or four k-points moved r²SCAN's shifts by at most 0.01 eV, or 2% of their mean size. Between gases, such shifts were within about 5% of those of PySCF with all electrons, though each metal had only two or three gases. No larger cell was tried, and no second code has repeated a film. Against hydroxyls' measured O 1s shifts in eight crystalline hydroxides and oxyhydroxides, r²SCAN's were 14% (0.16 eV) off on average, mostly too small, which passes our bar of 25%. LAK's and HSE06's were 12% off. In amorphous InGaZnO₄, ZnGa₂O₄ and ZnAl₂O₄, seven separations of O 1s from a metal's line, less the same in that metal's own oxide, were 92% (0.23 eV) off in r²SCAN, which misses that bar, though the sources themselves scatter by 0.1 to 0.3 eV. The shifts of metal–metal bonds in GaSe and InSe had the right sign and were 33% too small, but are too few for a test. No shift at a vacancy or a hydride was checked."], "members": [{"member": "cell 1, site 100, Zn 53 (2 O)", "r²SCAN": 0.05, "LAK": 0.0, "HSE06": 0.03}, {"member": "cell 1, site 149, Zn 51 (2 O)", "note": "Its form leaves a lasting rearrangement of the film.", "r²SCAN": -0.07, "LAK": -0.14, "HSE06": -0.1}, {"note": "Its form leaves a lasting rearrangement of the film.", "LAK": -0.78, "HSE06": -0.84}, {"member": "cell 2, site 107, Zn 67 (2 O)", "note": "Its form leaves a lasting rearrangement of the film.", "r²SCAN": 0.39, "LAK": 0.36, "HSE06": 0.35}, {"r²SCAN": 0.07, "LAK": 0.04, "HSE06": 0.01}, {"member": "cell 3, site 119, Zn 69 (3 O)", "note": "Its form leaves a lasting rearrangement of the film.", "r²SCAN": -0.34, "LAK": -0.39, "HSE06": -0.39}, {"r²SCAN": 0.5, "HSE06": 0.47}]}, {"quantity": "the Zn 2p shift of the most changed metal within 4 Å at charge +2, with the hole, in eV", "methods_and_checks": ["Plane-wave PAW DFT in VASP 6.6.1, with the potentials In_d, Ga_d_GW, Zn, O and H, at 450 eV, in a periodic amorphous cell of about 72 metal atoms, made self-consistent at the one k-point (¼, ¼, ¼). Each run begins with a rough one in PBEsol, which in a charged cell gives a BRMIX warning, as it starts from neutral atoms. Every run is a single point at a structure that r²SCAN relaxed in our DFT code, in a cell that a learned potential had quenched. A defect's structure is a minimum from a search about one site. It needn't be the lowest there, nor its charge the stable one. The cell has one defect for about 100 O, and a uniform background cancels any charge. Its O are matched to the perfect film's by the least movement, which also names any vacant site, and a distance from the defect is from the nearest of that site and its H. r²SCAN and LAK are meta-GGAs, and HSE06 is a screened hybrid. A shift is a core electron's binding energy, as XPS sees it, less its element's mean in the perfect cell. An initial-state shift has no hole, and is that of the depth of r²SCAN's 1s level, for the metals too. A shift with the hole comes from the cost in total energy of taking an electron from one atom's O 1s, In 3d, Ga 2p or Zn 2p shell and out of the cell, while the valence electrons relax, without spin, and the atoms and the other core electrons are held. That cost less the 1s level's depth is set against its mean over eight O, or two atoms of that metal, drawn at random from the perfect cell, and the difference is added to the initial-state shift. A defect's cell is aligned with the perfect one on the levels of the half of the atoms that lie furthest from the defect. The atoms described are any hydroxyl's O, the nearest metal to any H on metal and, where electrons are trapped, the nearby metal or pair of metals whose spheres gain most s electrons in r²SCAN. Beside an H, those must also match the metals that hold the electrons in our DFT code. If that leaves no O or no metal, the most changed one is added, which is that within 4 Å whose 1s level the defect moves most, up or down. In, Ga and Zn count as bonded to O within 2.65, 2.35 and 2.5 Å, and to H within 2.45, 2.2 and 2.25, and H to O within 1.3. An initial-state shift can have the wrong sign beside a defect: in our first 450 or so defects, r²SCAN's hole added 0.4 to 1.0 eV at a hydroxyl, and took 0.3 to 1.0 eV from a metal with trapped electrons, 0.2 ± 0.1 from a hydride's metal and 0.1 ± 0.2 from an O beside a vacancy. Beside a charged defect that was alone, with no free carriers, the shifts would be roughly 0.2 eV higher for each positive charge and lower for each negative one, which can be 100% of them, and that isn't added. The few drawn atoms leave the zero of the shifts with a hole unsure by about 0.04 eV, or 8% of a shift of 0.5 eV. In five defects' cells, a cutoff of 600 eV or four k-points moved r²SCAN's shifts by at most 0.01 eV, or 2% of their mean size. Between gases, such shifts were within about 5% of those of PySCF with all electrons, though each metal had only two or three gases. No larger cell was tried, and no second code has repeated a film. Against hydroxyls' measured O 1s shifts in eight crystalline hydroxides and oxyhydroxides, r²SCAN's were 14% (0.16 eV) off on average, mostly too small, which passes our bar of 25%. LAK's and HSE06's were 12% off. In amorphous InGaZnO₄, ZnGa₂O₄ and ZnAl₂O₄, seven separations of O 1s from a metal's line, less the same in that metal's own oxide, were 92% (0.23 eV) off in r²SCAN, which misses that bar, though the sources themselves scatter by 0.1 to 0.3 eV. The shifts of metal–metal bonds in GaSe and InSe had the right sign and were 33% too small, but are too few for a test. No shift at a vacancy or a hydride was checked."], "members": [{"member": "cell 1, site 100, Zn 53 (3 O)", "note": "Its form lies over another that a wider search found at its site.", "r²SCAN": 1.29, "LAK": 1.32, "HSE06": 1.38}, {"member": "cell 1, site 100, from a later search, Zn 67 (4 O)", "note": "Its form leaves a lasting rearrangement of the film.", "r²SCAN": 0.03, "LAK": 0.08, "HSE06": 0.04}, {"note": "Its form leaves a lasting rearrangement of the film.", "r²SCAN": 0.66, "LAK": 0.64, "HSE06": 0.72}, {"member": "cell 2, site 107, Zn 64 (3 O)", "r²SCAN": 1.62, "LAK": 1.61, "HSE06": 1.71}, {"r²SCAN": 0.92, "LAK": 0.89}, {"member": "cell 3, site 119, Zn 69 (3 O)", "r²SCAN": 0.67, "LAK": 0.7, "HSE06": 0.72}, {"member": "cell 4, site 149, Zn 70 (4 O)", "note": "Its form lies over another that a wider search found at its site.", "r²SCAN": -0.08, "LAK": -0.06, "HSE06": -0.08}, {"member": "cell 4, site 149, from a later search, Zn 50 (3 O)", "LAK": 0.8, "HSE06": 0.78}, {"member": "cell 4, site 97, Zn 71 (3 O)", "note": "Its form leaves a lasting rearrangement of the film.", "r²SCAN": 0.73, "HSE06": 0.79}, {"member": "cell 7, site 124, from a later search, Zn 70 (4 O)", "note": "Its form leaves a lasting rearrangement of the film.", "r²SCAN": 0.11, "HSE06": 0.13}, {"member": "cell 7, site 148, Zn 52 (3 O)", "note": "Its form leaves a lasting rearrangement of the film. Its form lies over another that a wider search found at its site.", "r²SCAN": -0.05, "LAK": -0.04, "HSE06": -0.04}, {"member": "cell 7, site 148, from a later search, Zn 52 (4 O)", "note": "Its form leaves a lasting rearrangement of the film.", "r²SCAN": 0.25, "LAK": 0.28, "HSE06": 0.27}, {"member": "cell 7, site 149, Zn 57 (3 O)", "r²SCAN": 0.65, "LAK": 0.66, "HSE06": 0.7}, {"member": "cell 8, site 99, Zn 50 (3 O)", "note": "Its form leaves a lasting rearrangement of the film.", "r²SCAN": 0.85, "LAK": 0.86, "HSE06": 0.87}]}, {"quantity": "the In 3d shift of the most changed metal within 4 Å at charge +2, with the hole, in eV", "methods_and_checks": ["Plane-wave PAW DFT in VASP 6.6.1, with the potentials In_d, Ga_d_GW, Zn, O and H, at 450 eV, in a periodic amorphous cell of about 72 metal atoms, made self-consistent at the one k-point (¼, ¼, ¼). Each run begins with a rough one in PBEsol, which in a charged cell gives a BRMIX warning, as it starts from neutral atoms. Every run is a single point at a structure that r²SCAN relaxed in our DFT code, in a cell that a learned potential had quenched. A defect's structure is a minimum from a search about one site. It needn't be the lowest there, nor its charge the stable one. The cell has one defect for about 100 O, and a uniform background cancels any charge. Its O are matched to the perfect film's by the least movement, which also names any vacant site, and a distance from the defect is from the nearest of that site and its H. r²SCAN and LAK are meta-GGAs, and HSE06 is a screened hybrid. A shift is a core electron's binding energy, as XPS sees it, less its element's mean in the perfect cell. An initial-state shift has no hole, and is that of the depth of r²SCAN's 1s level, for the metals too. A shift with the hole comes from the cost in total energy of taking an electron from one atom's O 1s, In 3d, Ga 2p or Zn 2p shell and out of the cell, while the valence electrons relax, without spin, and the atoms and the other core electrons are held. That cost less the 1s level's depth is set against its mean over eight O, or two atoms of that metal, drawn at random from the perfect cell, and the difference is added to the initial-state shift. A defect's cell is aligned with the perfect one on the levels of the half of the atoms that lie furthest from the defect. The atoms described are any hydroxyl's O, the nearest metal to any H on metal and, where electrons are trapped, the nearby metal or pair of metals whose spheres gain most s electrons in r²SCAN. Beside an H, those must also match the metals that hold the electrons in our DFT code. If that leaves no O or no metal, the most changed one is added, which is that within 4 Å whose 1s level the defect moves most, up or down. In, Ga and Zn count as bonded to O within 2.65, 2.35 and 2.5 Å, and to H within 2.45, 2.2 and 2.25, and H to O within 1.3. An initial-state shift can have the wrong sign beside a defect: in our first 450 or so defects, r²SCAN's hole added 0.4 to 1.0 eV at a hydroxyl, and took 0.3 to 1.0 eV from a metal with trapped electrons, 0.2 ± 0.1 from a hydride's metal and 0.1 ± 0.2 from an O beside a vacancy. Beside a charged defect that was alone, with no free carriers, the shifts would be roughly 0.2 eV higher for each positive charge and lower for each negative one, which can be 100% of them, and that isn't added. The few drawn atoms leave the zero of the shifts with a hole unsure by about 0.04 eV, or 8% of a shift of 0.5 eV. In five defects' cells, a cutoff of 600 eV or four k-points moved r²SCAN's shifts by at most 0.01 eV, or 2% of their mean size. Between gases, such shifts were within about 5% of those of PySCF with all electrons, though each metal had only two or three gases. No larger cell was tried, and no second code has repeated a film. Against hydroxyls' measured O 1s shifts in eight crystalline hydroxides and oxyhydroxides, r²SCAN's were 14% (0.16 eV) off on average, mostly too small, which passes our bar of 25%. LAK's and HSE06's were 12% off. In amorphous InGaZnO₄, ZnGa₂O₄ and ZnAl₂O₄, seven separations of O 1s from a metal's line, less the same in that metal's own oxide, were 92% (0.23 eV) off in r²SCAN, which misses that bar, though the sources themselves scatter by 0.1 to 0.3 eV. The shifts of metal–metal bonds in GaSe and InSe had the right sign and were 33% too small, but are too few for a test. No shift at a vacancy or a hydride was checked."], "members": [{"member": "cell 1, site 143, In 14 (4 O)", "note": "Its form lies over another that a wider search found at its site.", "r²SCAN": 0.73, "LAK": 0.73, "HSE06": 0.82}, {"member": "cell 2, site 110, In 14 (5 O)", "r²SCAN": 0.49, "LAK": 0.49, "HSE06": 0.56}, {"member": "cell 2, site 127, In 16 (4 O)", "r²SCAN": 0.85, "LAK": 0.82, "HSE06": 0.96}, {"note": "Its form leaves a lasting rearrangement of the film.", "r²SCAN": 0.68, "LAK": 0.65, "HSE06": 0.8}, {"member": "cell 3, site 92, In 21 (5 O)", "note": "Its form lies over another that a wider search found at its site.", "r²SCAN": 0.53, "LAK": 0.53, "HSE06": 0.55}, {"member": "cell 3, site 92, from a later search, In 23 (5 O)", "note": "Its form leaves a lasting rearrangement of the film.", "r²SCAN": 0.46, "LAK": 0.47, "HSE06": 0.49}, {"member": "cell 5, site 103, In 21 (4 O)", "note": "Its form leaves a lasting rearrangement of the film. Its form relaxes to another structure in HSE06.", "r²SCAN": 0.57, "LAK": 0.56, "HSE06": 0.64}, {"member": "cell 5, site 116, In 16 (4 O)", "note": "Its form leaves a lasting rearrangement of the film. Its form relaxes to another structure in HSE06.", "r²SCAN": 0.04, "LAK": 0.02, "HSE06": 0.09}, {"member": "cell 5, site 150, In 23 (4 O)", "LAK": 0.26, "HSE06": 0.35}, {"member": "cell 5, site 161, In 19 (5 O)", "r²SCAN": 1.08}, {"note": "Its form lies over another that a wider search found at its site.", "LAK": 0.78, "HSE06": 0.93}, {"note": "Its form leaves a lasting rearrangement of the film. Its form lies over another that a wider search found at its site.", "r²SCAN": 1.02, "LAK": 1.06, "HSE06": 1.14}, {"member": "cell 8, site 152, In 11 (4 O)", "note": "Its form leaves a lasting rearrangement of the film. Its form relaxes to another structure in HSE06.", "LAK": 0.8, "HSE06": 0.91}]}, {"quantity": "the Ga 2p shift of a metal with a share of the trapped electrons at charge 0, with the hole, in eV", "methods_and_checks": ["Plane-wave PAW DFT in VASP 6.6.1, with the potentials In_d, Ga_d_GW, Zn, O and H, at 450 eV, in a periodic amorphous cell of about 72 metal atoms, made self-consistent at the one k-point (¼, ¼, ¼). Each run begins with a rough one in PBEsol, which in a charged cell gives a BRMIX warning, as it starts from neutral atoms. Every run is a single point at a structure that r²SCAN relaxed in our DFT code, in a cell that a learned potential had quenched. A defect's structure is a minimum from a search about one site. It needn't be the lowest there, nor its charge the stable one. The cell has one defect for about 100 O, and a uniform background cancels any charge. Its O are matched to the perfect film's by the least movement, which also names any vacant site, and a distance from the defect is from the nearest of that site and its H. r²SCAN and LAK are meta-GGAs, and HSE06 is a screened hybrid. A shift is a core electron's binding energy, as XPS sees it, less its element's mean in the perfect cell. An initial-state shift has no hole, and is that of the depth of r²SCAN's 1s level, for the metals too. A shift with the hole comes from the cost in total energy of taking an electron from one atom's O 1s, In 3d, Ga 2p or Zn 2p shell and out of the cell, while the valence electrons relax, without spin, and the atoms and the other core electrons are held. That cost less the 1s level's depth is set against its mean over eight O, or two atoms of that metal, drawn at random from the perfect cell, and the difference is added to the initial-state shift. A defect's cell is aligned with the perfect one on the levels of the half of the atoms that lie furthest from the defect. The atoms described are any hydroxyl's O, the nearest metal to any H on metal and, where electrons are trapped, the nearby metal or pair of metals whose spheres gain most s electrons in r²SCAN. Beside an H, those must also match the metals that hold the electrons in our DFT code. If that leaves no O or no metal, the most changed one is added, which is that within 4 Å whose 1s level the defect moves most, up or down. In, Ga and Zn count as bonded to O within 2.65, 2.35 and 2.5 Å, and to H within 2.45, 2.2 and 2.25, and H to O within 1.3. An initial-state shift can have the wrong sign beside a defect: in our first 450 or so defects, r²SCAN's hole added 0.4 to 1.0 eV at a hydroxyl, and took 0.3 to 1.0 eV from a metal with trapped electrons, 0.2 ± 0.1 from a hydride's metal and 0.1 ± 0.2 from an O beside a vacancy. Beside a charged defect that was alone, with no free carriers, the shifts would be roughly 0.2 eV higher for each positive charge and lower for each negative one, which can be 100% of them, and that isn't added. The few drawn atoms leave the zero of the shifts with a hole unsure by about 0.04 eV, or 8% of a shift of 0.5 eV. In five defects' cells, a cutoff of 600 eV or four k-points moved r²SCAN's shifts by at most 0.01 eV, or 2% of their mean size. Between gases, such shifts were within about 5% of those of PySCF with all electrons, though each metal had only two or three gases. No larger cell was tried, and no second code has repeated a film. Against hydroxyls' measured O 1s shifts in eight crystalline hydroxides and oxyhydroxides, r²SCAN's were 14% (0.16 eV) off on average, mostly too small, which passes our bar of 25%. LAK's and HSE06's were 12% off. In amorphous InGaZnO₄, ZnGa₂O₄ and ZnAl₂O₄, seven separations of O 1s from a metal's line, less the same in that metal's own oxide, were 92% (0.23 eV) off in r²SCAN, which misses that bar, though the sources themselves scatter by 0.1 to 0.3 eV. The shifts of metal–metal bonds in GaSe and InSe had the right sign and were 33% too small, but are too few for a test. No shift at a vacancy or a hydride was checked."], "members": [{"member": "cell 2, site 110, Ga 40 (3 O)", "note": "Its form relaxes to another structure in HSE06.", "r²SCAN": -0.64, "LAK": -0.68, "HSE06": -0.64}, {"member": "cell 2, site 127, Ga 46 (3 O)", "r²SCAN": -0.52, "LAK": -0.52, "HSE06": -0.55}, {"r²SCAN": -0.12, "LAK": -0.09, "HSE06": -0.14}, {"r²SCAN": -0.32, "LAK": -0.33, "HSE06": -0.33}, {"member": "cell 4, site 149, Ga 35 (3 O)", "r²SCAN": -0.04, "LAK": -0.03, "HSE06": -0.07}, {"member": "cell 4, site 78, Ga 33 (3 O)", "LAK": -0.84, "HSE06": -0.9}, {"member": "cell 5, site 150, Ga 28 (3 O)", "r²SCAN": -0.27, "LAK": -0.27}, {"member": "cell 5, site 161, Ga 41 (3 O)", "r²SCAN": -0.22, "LAK": -0.25, "HSE06": -0.22}, {"r²SCAN": -0.93, "LAK": -0.92, "HSE06": -1.01}, {"member": "cell 6, site 152, Ga 33 (3 O)", "r²SCAN": -0.09, "LAK": -0.09, "HSE06": -0.07}, {"member": "cell 6, site 84, Ga 35 (3 O)", "r²SCAN": -0.88, "LAK": -0.87, "HSE06": -0.95}, {"member": "cell 7, site 130, Ga 39 (4 O)", "note": "Its form lies over another that a wider search found at its site.", "LAK": -0.71, "HSE06": -0.85}, {"member": "cell 7, site 130, from a later search, Ga 39 (3 O)", "note": "Its form leaves a lasting rearrangement of the film.", "HSE06": -0.34}, {"member": "cell 7, site 148, Ga 44 (3 O)", "r²SCAN": -0.18, "LAK": -0.14}, {"member": "cell 7, site 149, Ga 28 (3 O)", "r²SCAN": -0.34, "LAK": -0.35, "HSE06": -0.32}, {"member": "cell 8, site 114, Ga 27 (3 O)", "note": "Its form leaves a lasting rearrangement of the film.", "r²SCAN": -0.82, "LAK": -0.84, "HSE06": -0.87}, {"member": "cell 8, site 141, Ga 35 (3 O)", "note": "Its form leaves a lasting rearrangement of the film.", "r²SCAN": -0.52, "LAK": -0.53, "HSE06": -0.55}]}, {"quantity": "the Ga 2p shift of the most changed metal within 4 Å at charge +2, with the hole, in eV", "methods_and_checks": ["Plane-wave PAW DFT in VASP 6.6.1, with the potentials In_d, Ga_d_GW, Zn, O and H, at 450 eV, in a periodic amorphous cell of about 72 metal atoms, made self-consistent at the one k-point (¼, ¼, ¼). Each run begins with a rough one in PBEsol, which in a charged cell gives a BRMIX warning, as it starts from neutral atoms. Every run is a single point at a structure that r²SCAN relaxed in our DFT code, in a cell that a learned potential had quenched. A defect's structure is a minimum from a search about one site. It needn't be the lowest there, nor its charge the stable one. The cell has one defect for about 100 O, and a uniform background cancels any charge. Its O are matched to the perfect film's by the least movement, which also names any vacant site, and a distance from the defect is from the nearest of that site and its H. r²SCAN and LAK are meta-GGAs, and HSE06 is a screened hybrid. A shift is a core electron's binding energy, as XPS sees it, less its element's mean in the perfect cell. An initial-state shift has no hole, and is that of the depth of r²SCAN's 1s level, for the metals too. A shift with the hole comes from the cost in total energy of taking an electron from one atom's O 1s, In 3d, Ga 2p or Zn 2p shell and out of the cell, while the valence electrons relax, without spin, and the atoms and the other core electrons are held. That cost less the 1s level's depth is set against its mean over eight O, or two atoms of that metal, drawn at random from the perfect cell, and the difference is added to the initial-state shift. A defect's cell is aligned with the perfect one on the levels of the half of the atoms that lie furthest from the defect. The atoms described are any hydroxyl's O, the nearest metal to any H on metal and, where electrons are trapped, the nearby metal or pair of metals whose spheres gain most s electrons in r²SCAN. Beside an H, those must also match the metals that hold the electrons in our DFT code. If that leaves no O or no metal, the most changed one is added, which is that within 4 Å whose 1s level the defect moves most, up or down. In, Ga and Zn count as bonded to O within 2.65, 2.35 and 2.5 Å, and to H within 2.45, 2.2 and 2.25, and H to O within 1.3. An initial-state shift can have the wrong sign beside a defect: in our first 450 or so defects, r²SCAN's hole added 0.4 to 1.0 eV at a hydroxyl, and took 0.3 to 1.0 eV from a metal with trapped electrons, 0.2 ± 0.1 from a hydride's metal and 0.1 ± 0.2 from an O beside a vacancy. Beside a charged defect that was alone, with no free carriers, the shifts would be roughly 0.2 eV higher for each positive charge and lower for each negative one, which can be 100% of them, and that isn't added. The few drawn atoms leave the zero of the shifts with a hole unsure by about 0.04 eV, or 8% of a shift of 0.5 eV. In five defects' cells, a cutoff of 600 eV or four k-points moved r²SCAN's shifts by at most 0.01 eV, or 2% of their mean size. Between gases, such shifts were within about 5% of those of PySCF with all electrons, though each metal had only two or three gases. No larger cell was tried, and no second code has repeated a film. Against hydroxyls' measured O 1s shifts in eight crystalline hydroxides and oxyhydroxides, r²SCAN's were 14% (0.16 eV) off on average, mostly too small, which passes our bar of 25%. LAK's and HSE06's were 12% off. In amorphous InGaZnO₄, ZnGa₂O₄ and ZnAl₂O₄, seven separations of O 1s from a metal's line, less the same in that metal's own oxide, were 92% (0.23 eV) off in r²SCAN, which misses that bar, though the sources themselves scatter by 0.1 to 0.3 eV. The shifts of metal–metal bonds in GaSe and InSe had the right sign and were 33% too small, but are too few for a test. No shift at a vacancy or a hydride was checked."], "members": [{"note": "Its form lies over another that a wider search found at its site."}, {"member": "cell 4, site 78, Ga 33 (3 O)", "LAK": 0.93, "HSE06": 1.05}, {"member": "cell 6, site 152, Ga 33 (3 O)", "note": "Its form leaves a lasting rearrangement of the film.", "r²SCAN": 1.05, "LAK": 1.01, "HSE06": 1.19}, {"member": "cell 6, site 84, Ga 28 (4 O)", "note": "Its form lies over another that a wider search found at its site.", "r²SCAN": 0.77, "HSE06": 0.85}, {"member": "cell 7, site 124, Ga 40 (4 O)", "note": "Its form lies over another that a wider search found at its site.", "r²SCAN": -0.5, "HSE06": -0.55}, {"member": "cell 7, site 130, Ga 37 (4 O)", "note": "Its form leaves a lasting rearrangement of the film.", "r²SCAN": 0.21, "LAK": 0.23, "HSE06": 0.22}, {"member": "cell 8, site 114, Ga 39 (4 O)", "note": "Its form leaves a lasting rearrangement of the film.", "r²SCAN": 0.02, "LAK": 0.04, "HSE06": 0.03}, {"member": "cell 8, site 141, Ga 35 (4 O)", "r²SCAN": 0.56, "LAK": 0.58, "HSE06": 0.61}]}]}